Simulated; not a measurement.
{"formula": "CoPd", "space_group": "Pmma", "property": "Bader charges", "method": {"name": "r²SCAN, with Bader's analysis of the density", "program": "our DFT code", "known_error": "In our tests on over 100 crystals, our DFT code's and VASP's mean charges of an element differed by 0.01 e in the median, and by about 0.3 e at most, in perchlorates, where our DFT code's match a calculation with all the electrons."}, "notes": ["A Bader charge is not an oxidation state: in a salt it's usually smaller, and in an alloy it also counts how the atoms share the space.", "Our own script averages the atoms' charges, and gives any maximum of the density on a bond between two like atoms of a non-metal or metalloid to those atoms.", "Electrons between the atoms, as in an electride, count as an atom's unless the density has a maximum there.", "The remaining notes are on the crystal's structure and ground state.", "r²SCAN puts the magnetic metals Cr, Fe and Co too low in energy beside many of their compounds, so one that has been made can seem unstable, most of all where that element is among its competing phases.", "r²SCAN can give a metal moments that are too large, or that the real one lacks, and can choose the wrong order."], "structure": {"cell": {"a": 4.269, "b": 2.648, "c": 4.648}, "sites": [["Co", "2e", 0.25, 0, 0.1557], ["Pd", "2f", 0.25, 0.5, 0.6732]], "relaxed_in": "r²SCAN", "starting_structure": "a calculated one from the Open Quantum Materials Database"}, "values": {"mean_charges_e": {"Co": 0.4, "Pd": -0.4}, "mean_basin_volumes_Å3": {"Co": 10.9, "Pd": 15.4}}, "ground_state": {"method": "r²SCAN", "program": "our DFT code", "energy_above_hull_meV_per_atom": 56, "magnetic_order": "ferromagnetic"}, "run_times": {"this_property": ["Our DFT code, r²SCAN single point with Bader charges (4 atoms, 3,960 k-points, spin-polarised): 46 s on 16 vCPUs (AMD EPYC)."]}}